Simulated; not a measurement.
{"material": "amorphous SiO₂/largely crystalline HfO₂ with an oxide layer of 50% Be and 50% Tm", "family": "dipole layers between amorphous silica and largely crystalline hafnia", "design": {"dopant": "Be", "codopant": "Tm", "share": 50}, "added_cations_1e14_per_cm2": {"Be": 3.63, "Tm": 3.63}, "method": "Learned potentials made this structure. NEP89 quenched the two films, and PET-MAD relaxed them, and then, with every mass set to 25 u, melted the middle of the stack at 5000 K, held it at 3200 K for 4.5 ps, cooled it to 1400 K in 9 ps and then to 100 K, and relaxed it. r²SCAN in our DFT code at 500 eV (PAW, Γ point, dipole correction) then relaxed it for up to 12 steps, towards 0.12 eV/Å. Atoms tagged 0 stayed where the potentials put them, and those tagged 2 moved as one body. The undoped stacks' and crystalline oxides' values were calculated beforehand in our DFT code, with the same PAW files. A threshold shift is the vacuum step of a blank, which is the same stack with a layer of HfO₂, less this stack's. The learned potential is poor for open 4f shells, so it melted Lu in place of Tm, and only the DFT relaxation tells the two apart. There Tm is trivalent, with its 4f electrons held in the core, so their levels are left out of the gap.", "check_against_measurements": "This method missed its check: for six elements, differences between mean shifts were 0.32 V off, where 0.25 was allowed and predicting no change gives 0.44. That supports a large change's direction, and not its size. The other quantities are unchecked. No measured shift was compared for Be. No measured shift was compared for Tm.", "limits": "There is no silicon channel, gate metal or fixed charge, and the layer was put at the interface by hand. The potentials have no explicit long-range electrostatics. PET-MAD's energies favour large dipoles more than r²SCAN's do, so it probably exaggerates differences between layers. The slab's free faces can set its gap. The melt's height is fixed by an assumed volume for each oxide, which the added thickness mostly repeats.", "note": "This is one small glass. Its step scatters from glass to glass by 0.6 to 1.2 V, depending on the layer, so only the mean of many is a prediction. A state's shares are as our DFT code divides it among the atoms, and another division would give other shares.", "caution": "Some of these results are doubtful; see the notes after them.", "zero_of_the_shifts": "The blank only adds HfO₂ to HfO₂, which should shift nothing, yet its vacuum step lies 0.26 ± 0.05 V from that of the stack with no layer, for an unknown cause. So the zero of these shifts is unsure by about that much, and those from the blank were mostly more negative than the measured ones. This layer's mean shift is negative from the blank and positive from the stack with no layer, so the calculation doesn't show which way it moves a threshold.", "threshold_shift_of_all_cells_V": {"mean": -0.06, "standard_error": 0.083, "cells": 127, "mean_from_the_stack_with_no_layer": 0.203}, "r2SCAN": {"vacuum_step_hafnia_less_silica_eV": 0.742, "slab_gap_eV": 1.313, "highest_filled_state_shares": {"O": 0.95, "Si": 0.0, "Hf": 0.03, "Tm": 0.01, "Be": 0.01}, "lowest_empty_state_shares": {"O": 0.4, "Si": 0.6, "Hf": 0.0, "Tm": 0.0, "Be": 0.0}, "threshold_shift_V": -2.597, "largest_force_left_eV_per_angstrom": 0.091, "dopants": {"Be": {"effective_coordination_number": 3.15, "oxygen_bond_angstrom": 1.555, "share_of_its_oxygens_on_Si": 0.62, "share_of_its_oxygens_on_Hf": 0.46}, "Tm": {"effective_coordination_number": 5.12, "oxygen_bond_angstrom": 2.197, "share_of_its_oxygens_on_Si": 0.35, "share_of_its_oxygens_on_Hf": 0.65}}, "Si_O_Si_bridges": 40, "oxygens_on_one_Si": 15, "O_O_bonds": 0}, "structure_from_the_learned_potentials": {"cell_angstrom": [10.5, 10.5, 28.0], "elements": "O O O O O O O O O O Si O O Si O Si O Si Si Si O O Si O Si Si O O O O O O O O O Si Si Si Si O O O O Si Si Si Si O O O O O O Si O Si Si Si O Si Si O O O Si O O O O O O O Hf O O Hf O O O Hf Hf O Hf O Hf Hf Hf Hf O Hf O O Hf O O O Hf Hf Hf O O O O O O O O O O O O Hf Hf O Hf Hf O O O Hf O O Hf O O O O O Hf O O O O O O Hf O O Hf O O O O Hf O Tm O O Tm Tm O Be Be Be Tm O O O Be O O O", "tags": "000000101001100110010111001110000001011111110011010100101011101010111111111211222211112211212122112222211112221211221211111121212122122122112222111111111111111111", "positions_angstrom": [[5.554, 1.892, 6.069], [6.562, 4.452, 5.561], [10.26, 9.547, 7.506], [0.335, 1.472, 8.625], [4.855, 10.169, 7.433], [3.696, 0.195, 5.093], [0.72, 6.138, 14.085], [0.95, 10.071, 5.18], [0.57, 7.752, 11.907], [6.982, 8.707, 7.534], [5.445, 3.518, 6.363], [10.22, 9.45, 17.158], [4.106, 0.803, 11.27], [2.313, 3.588, 5.997], [0.058, 5.784, 7.772], [3.442, 7.292, 9.499], [7.992, 3.081, 15.246], [0.138, 5.9, 6.157], [1.889, 1.726, 8.229], [2.954, 0.323, 15.532], [4.656, 7.613, 8.338], [1.856, 6.949, 9.181], [4.32, 5.714, 15.528], [8.084, 3.828, 9.571], [2.177, 0.62, 5.553], [10.296, 10.442, 8.835], [7.98, 4.944, 11.92], [6.85, 9.355, 14.006], [9.737, 3.048, 11.859], [8.821, 9.131, 5.476], [3.919, 3.954, 5.905], [5.776, 3.847, 7.953], [0.394, 7.495, 5.808], [2.238, 0.575, 7.161], [6.264, 9.827, 5.293], [4.545, 9.784, 10.906], [7.304, 8.705, 5.921], [2.928, 1.924, 11.117], [0.311, 6.296, 9.278], [6.609, 7.134, 12.445], [6.302, 1.286, 13.595], [3.377, 3.476, 11.326], [3.429, 8.669, 10.425], [3.723, 5.045, 11.533], [7.601, 5.665, 6.003], [6.919, 4.729, 8.757], [5.568, 10.355, 13.636], [5.22, 9.441, 12.318], [7.612, 5.646, 7.626], [3.933, 5.916, 10.178], [9.173, 5.46, 5.556], [8.55, 8.75, 11.808], [2.057, 3.175, 7.544], [10.387, 9.056, 5.964], [10.23, 9.917, 10.286], [5.102, 0.3, 5.949], [6.608, 5.788, 11.581], [5.566, 8.991, 8.299], [10.346, 5.096, 10.29], [9.868, 8.403, 11.051], [9.093, 4.151, 10.911], [7.103, 7.134, 5.466], [5.284, 4.902, 12.129], [1.957, 2.213, 5.13], [1.573, 7.024, 13.004], [1.336, 4.87, 5.647], [5.725, 9.621, 9.781], [6.48, 5.776, 9.944], [2.536, 5.855, 12.276], [9.801, 7.516, 9.676], [2.751, 1.694, 9.519], [4.318, 7.362, 15.374], [4.788, 2.942, 17.249], [8.435, 9.823, 19.016], [8.333, 7.06, 19.148], [1.32, 7.234, 21.375], [4.315, 10.355, 14.672], [9.844, 1.764, 17.386], [8.32, 5.868, 22.851], [10.07, 4.569, 22.48], [4.823, 1.985, 21.378], [4.823, 5.866, 22.847], [9.962, 5.617, 18.834], [6.185, 3.872, 18.476], [0.424, 2.109, 13.496], [8.471, 8.303, 17.352], [6.568, 9.818, 22.477], [6.573, 4.572, 22.478], [1.893, 1.172, 14.734], [6.708, 0.318, 18.547], [6.569, 8.345, 21.085], [1.302, 7.037, 19.272], [1.319, 1.983, 21.379], [1.147, 4.489, 19.069], [1.319, 8.674, 22.9], [8.318, 0.616, 22.854], [1.314, 8.178, 17.511], [10.222, 0.27, 18.709], [10.068, 9.82, 22.478], [3.071, 3.095, 21.093], [10.07, 3.095, 21.092], [8.317, 8.675, 22.897], [4.824, 3.425, 22.904], [4.762, 1.78, 19.201], [5.77, 5.462, 14.741], [2.978, 3.681, 17.751], [4.738, 6.618, 19.272], [4.817, 0.616, 22.85], [10.07, 8.345, 21.088], [3.07, 8.346, 21.088], [7.776, 5.227, 16.852], [8.32, 7.233, 21.372], [3.021, 5.628, 18.639], [4.709, 5.237, 17.072], [4.819, 7.234, 21.373], [3.071, 4.569, 22.48], [1.295, 1.735, 19.188], [1.321, 5.864, 22.848], [2.46, 6.626, 17.058], [6.543, 5.958, 18.48], [10.064, 4.279, 17.164], [3.073, 5.005, 14.849], [8.155, 3.266, 17.319], [10.188, 6.887, 17.214], [8.321, 3.426, 22.904], [6.562, 7.522, 17.244], [10.068, 5.816, 20.892], [1.664, 1.586, 11.977], [8.32, 1.983, 21.38], [8.354, 4.431, 19.264], [1.32, 3.423, 22.907], [3.063, 0.567, 20.893], [3.357, 1.113, 16.949], [3.07, 5.818, 20.893], [10.066, 0.567, 20.894], [3.4, 0.254, 18.852], [4.82, 8.674, 22.901], [6.567, 0.568, 20.893], [1.089, 3.042, 17.67], [7.416, 9.927, 16.724], [1.317, 0.615, 22.852], [6.572, 5.818, 20.89], [6.573, 3.096, 21.09], [3.069, 9.821, 22.478], [4.844, 2.932, 15.34], [9.532, 5.63, 15.487], [4.996, 9.718, 18.676], [6.629, 1.763, 17.065], [7.916, 0.807, 15.148], [6.481, 7.468, 15.105], [2.439, 8.147, 13.686], [7.154, 3.417, 19.593], [1.62, 4.859, 14.525], [7.277, 8.524, 12.569], [6.247, 3.486, 14.034], [1.607, 9.718, 18.819], [2.507, 9.301, 16.077], [7.93, 2.01, 19.268], [3.138, 8.257, 15.011], [8.553, 7.499, 15.379], [0.636, 3.704, 14.744], [9.62, 0.852, 14.041]]}, "structure_after_r2SCAN": {"cell_angstrom": [10.5, 10.5, 28.0], "elements": "O O O O O O O O O O Si O O Si O Si O Si Si Si O O Si O Si Si O O O O O O O O O Si Si Si Si O O O O Si Si Si Si O O O O O O Si O Si Si Si O Si Si O O O Si O O O O O O O Hf O O Hf O O O Hf Hf O Hf O Hf Hf Hf Hf O Hf O O Hf O O O Hf Hf Hf O O O O O O O O O O O O Hf Hf O Hf Hf O O O Hf O O Hf O O O O O Hf O O O O O O Hf O O Hf O O O O Hf O Tm O O Tm Tm O Be Be Be Tm O O O Be O O O", "tags": "000000101001100110010111001110000001011111110011010100101011101010111111111211222211112211212122112222211112221211221211111121212122122122112222111111111111111111", "positions_angstrom": [[5.554, 1.892, 6.069], [6.562, 4.452, 5.561], [10.26, 9.547, 7.506], [0.335, 1.472, 8.625], [4.855, 10.169, 7.433], [3.696, 0.195, 5.093], [0.923, 6.051, 14.041], [0.95, 10.071, 5.18], [0.621, 7.68, 11.866], [6.982, 8.707, 7.534], [5.445, 3.518, 6.363], [10.373, 8.984, 16.943], [4.185, 0.711, 11.247], [2.313, 3.588, 5.997], [0.058, 5.784, 7.772], [3.464, 7.213, 9.475], [8.217, 2.743, 15.073], [0.138, 5.9, 6.157], [1.889, 1.726, 8.229], [3.01, 0.019, 15.37], [4.656, 7.613, 8.338], [1.882, 6.877, 9.165], [4.466, 5.364, 15.339], [8.086, 3.781, 9.489], [2.177, 0.62, 5.553], [10.296, 10.442, 8.835], [7.987, 4.738, 11.89], [6.948, 9.159, 13.901], [9.756, 2.851, 11.67], [8.821, 9.131, 5.476], [3.919, 3.954, 5.905], [5.776, 3.847, 7.953], [0.394, 7.495, 5.808], [2.238, 0.575, 7.161], [6.264, 9.827, 5.293], [4.569, 9.682, 10.89], [7.304, 8.705, 5.921], [3.007, 1.814, 11.038], [0.336, 6.248, 9.284], [6.74, 6.986, 12.451], [6.45, 1.039, 13.411], [3.417, 3.365, 11.239], [3.45, 8.584, 10.399], [3.76, 4.934, 11.421], [7.601, 5.665, 6.003], [6.919, 4.729, 8.757], [5.662, 10.154, 13.528], [5.244, 9.233, 12.253], [7.612, 5.646, 7.626], [3.978, 5.794, 10.048], [9.173, 5.46, 5.556], [8.594, 8.694, 11.725], [2.057, 3.175, 7.544], [10.387, 9.056, 5.964], [10.324, 9.872, 10.268], [5.102, 0.3, 5.949], [6.657, 5.662, 11.581], [5.566, 8.991, 8.299], [10.338, 5.037, 10.265], [9.939, 8.361, 11.019], [9.111, 4.024, 10.827], [7.103, 7.134, 5.466], [5.299, 4.82, 12.023], [1.957, 2.213, 5.13], [1.676, 6.927, 12.898], [1.336, 4.87, 5.647], [5.757, 9.601, 9.767], [6.548, 5.774, 9.948], [2.53, 5.739, 12.083], [9.849, 7.487, 9.644], [2.853, 1.602, 9.436], [4.422, 7.02, 15.184], [4.97, 2.533, 17.065], [8.589, 9.344, 18.794], [8.528, 6.564, 18.963], [1.502, 6.719, 21.159], [4.417, 10.15, 14.554], [10.015, 1.283, 17.184], [8.502, 5.353, 22.635], [10.252, 4.054, 22.264], [5.004, 1.47, 21.162], [5.004, 5.35, 22.631], [10.135, 5.123, 18.618], [6.361, 3.414, 18.293], [0.493, 1.864, 13.33], [8.644, 7.821, 17.188], [6.75, 9.302, 22.261], [6.755, 4.057, 22.262], [1.943, 0.914, 14.608], [6.852, -0.153, 18.323], [6.75, 7.83, 20.869], [1.484, 6.551, 19.04], [1.501, 1.468, 21.163], [1.321, 3.997, 18.905], [1.501, 8.159, 22.684], [8.5, 0.101, 22.639], [1.466, 7.704, 17.284], [10.386, -0.218, 18.501], [10.25, 9.304, 22.262], [3.253, 2.579, 20.878], [10.252, 2.58, 20.876], [8.499, 8.159, 22.681], [5.005, 2.91, 22.688], [4.957, 1.288, 18.974], [5.952, 5.174, 14.591], [3.166, 3.271, 17.578], [4.905, 6.156, 19.07], [4.998, 0.1, 22.634], [10.252, 7.83, 20.872], [3.252, 7.831, 20.872], [8.01, 4.794, 16.75], [8.501, 6.718, 21.157], [3.183, 5.201, 18.437], [4.87, 4.826, 16.864], [5.001, 6.718, 21.157], [3.253, 4.054, 22.264], [1.48, 1.222, 18.993], [1.503, 5.349, 22.632], [2.638, 6.179, 16.818], [6.723, 5.493, 18.313], [10.288, 3.788, 16.944], [3.259, 4.659, 14.561], [8.378, 2.798, 17.166], [10.344, 6.423, 17.01], [8.503, 2.911, 22.689], [6.729, 7.07, 17.114], [10.249, 5.301, 20.676], [1.704, 1.404, 11.803], [8.502, 1.467, 21.164], [8.564, 3.904, 19.086], [1.501, 2.908, 22.692], [3.244, 0.052, 20.678], [3.409, 0.784, 16.788], [3.252, 5.303, 20.678], [10.248, 0.052, 20.679], [3.543, -0.21, 18.636], [5.002, 8.158, 22.685], [6.749, 0.052, 20.678], [1.31, 2.569, 17.533], [7.544, 9.428, 16.508], [1.499, 0.099, 22.636], [6.754, 5.302, 20.674], [6.755, 2.581, 20.875], [3.25, 9.305, 22.262], [5.066, 2.594, 15.166], [9.651, 5.166, 15.29], [5.131, 9.261, 18.383], [6.823, 1.311, 16.827], [8.081, 0.418, 15.007], [6.592, 7.237, 14.996], [2.67, 8.018, 13.447], [7.33, 2.928, 19.4], [1.776, 4.689, 14.294], [7.408, 8.361, 12.552], [6.487, 3.209, 13.892], [1.772, 9.228, 18.598], [2.623, 8.969, 15.875], [8.084, 1.519, 19.046], [3.31, 7.984, 14.811], [8.664, 7.07, 15.183], [0.703, 3.575, 14.363], [9.717, 0.548, 13.774]]}, "notes_on_the_results": {"known_limit": "Where our DFT code holds a lanthanide's 4f shell in the core, it uses pslibrary's PAW files with an added f projector. That projector was set by agreement with VASP, so a repeat in VASP isn't wholly independent. "}, "run_times": ["melt and quench of 2 cells with the learned potential PET-MAD, 64 runs (162 atoms): 2,083 to 5,245 s each on 4 vCPUs (AMD EPYC, Intel Xeon).", "r²SCAN relaxation in our DFT code, 128 runs (162 atoms): 116 to 1,040 s each on 16 vCPUs (AMD EPYC, Intel Xeon).", "HSE06 single point in our DFT code, 4 runs (162 atoms): 441 to 1,067 s each on 16 vCPUs (AMD EPYC, Intel Xeon)."]}